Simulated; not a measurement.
{"formula": "CaMn2Sb2", "space_group": "P-3m1", "property": "orbital make-up of the electronic states", "method": {"name": "r²SCAN+rVV10, with Löwdin's projections of the states", "program": "our DFT code", "known_error": "In our tests on 61 crystals, our DFT code and VASP agreed within 0.05 eV on a centre and 1 point on a share nine times in ten, but another choice of orbitals often changes a share by 10 to 60% of itself, and typically moves a centre by 0.1 eV, or by 0.3 for an early metal's d and 0.7 for a metal's p."}, "notes": ["Our DFT code projects the states on free atoms' orbitals, made orthogonal by Löwdin's method, and our own script averages over energy, so counts and shares are approximate.", "A shell's centre is the mean energy of the middle 80% of its filled states, over all its element's atoms, and its marks are the means around their 10% and 90% points. Its count includes its share of the bonds, so a formally empty shell has one too.", "Energies are from the valence-band top, and states are counted down to −12 eV, or −17 for Sb 5s and Sb 5p. A shell may have gaps between its marks, so its centre is a mean and needn't be a level. Weight in a distant band can pull a mark far out, and the centre too.", "The shares of the highest filled and the lowest empty state are means over any states that are degenerate with them. Those within 0.3 eV can differ, since a flatter band nearby can outweigh that state.", "The rest of the states lies in shells that aren't named, such as most elements' outer s, or in no orbital, as between the atoms. Most metals' empty p shells aren't projected on, so their neighbours' counts and shares take in part of that weight.", "The empty d shell of Ca is projected on for the shares, and not for the counts.", "The d shell of Ca is wide enough to take in part of the neighbours' states, so its weight in the filled states can be too high.", "These states are calculated without spin–orbit coupling, which would split Sb 5p.", "The remaining notes are on the crystal's structure and ground state.", "A non-collinear magnetic order, of which none was calculated, may be lower.", "Without a U, the gap in r²SCAN+rVV10 of a compound with moments on an open d shell can be several times too narrow.", "With spin–orbit coupling a gap in r²SCAN+rVV10 is usually too narrow, so it needn't be nearer the real one than the gap without.", "r²SCAN+rVV10 can choose the wrong magnetic order, or give one to a crystal that really has none."], "values": {"filled_shells": {"Mn 3d": {"electrons_per_atom": 5.4, "centre_eV": -3.78, "lower_mark_eV": -4.6, "upper_mark_eV": -1.9}, "Sb 5s": {"electrons_per_atom": 1.7, "centre_eV": -9.76, "lower_mark_eV": -10.3, "upper_mark_eV": -7.1}, "Sb 5p": {"electrons_per_atom": 4.6, "centre_eV": -2.78, "lower_mark_eV": -4.7, "upper_mark_eV": -1.2}}, "shares_within_0.3_eV_of_the_valence_band_top_percent": {"Sb 5p": 57, "Mn 3d": 30, "Ca 3d": 8, "the rest": 4}, "shares_within_0.3_eV_of_the_conduction_band_bottom_percent": {"Mn 3d": 59, "Ca 3d": 22, "Sb 5p": 2, "the rest": 18}, "shares_of_the_highest_filled_state_percent": {"Sb 5p": 58, "Mn 3d": 34, "Ca 3d": 6, "the rest": 3}, "shares_of_the_lowest_empty_state_percent": {"Mn 3d": 51, "Ca 3d": 29, "Sb 5p": 1, "the rest": 19}}, "structure": {"cell": {"a": 4.499, "c": 7.406}, "sites": [["Ca", "1a", 0, 0, 0], ["Mn", "2d", "1/3", "2/3", 0.3807], ["Sb", "2d", "1/3", "2/3", 0.7467]], "relaxed_in": "r²SCAN+rVV10", "starting_structure": "a calculated one from the Materials Project"}, "ground_state": {"method": "r²SCAN+rVV10", "program": "our DFT code", "energy_above_hull_meV_per_atom": 0, "magnetic_order": "antiferromagnetic"}, "run_times": {"this_property": ["Our DFT code, r²SCAN+rVV10 single point with density of states, 2 runs (5 atoms, 256 k-points, 1,568-point k-mesh for the density of states, spin-polarised): 24 to 25 s each on 16 vCPUs (AMD EPYC).", "Of these, the runs added for the analysis of the shells (methods run: r²SCAN+rVV10) used 6.4 vCPU-minutes.", "Of these, the runs added for the analysis of the band edges (methods run: r²SCAN+rVV10) used 6.7 vCPU-minutes.", "A calculation may also rest on runs that weren't added for it."]}}